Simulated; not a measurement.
{"formula": "Ca3Au4Ga7", "space_group": "C2/m", "property": "Mössbauer parameters", "of": {"nucleus": "197Au"}, "method": {"name": "r²SCAN", "program": "dft", "known_error": "Those of linear gold(I) were 11 to 38% too small, and those of square-planar gold(III) up to 1.9 mm/s off, most of all where the measured one is near zero."}, "notes": ["Spin–orbit coupling is left out, which can move the gradients at and beside Au. In our tests it moved some heavy elements' by next to nothing, and Bi's in Bi₂Se₃ by over half.", "The line was fitted to shifts from −1.47 to +2.45 mm/s, so one outside that range may be further off."], "values": {"sites": {"Au1": {"isomer_shift_mm_per_s": null, "quadrupole_splitting_mm_per_s": -1.33, "Vzz_1e21_V_per_m2": -11.7, "asymmetry": 0.66, "Vzz_axis": "along b"}, "Au2": {"isomer_shift_mm_per_s": null, "quadrupole_splitting_mm_per_s": 1.2, "Vzz_1e21_V_per_m2": 10.8, "asymmetry": 0.55, "Vzz_axis": "at 63° to its shortest bond (to Ga)"}}}, "structure": {"cell": {"a": 15.994, "b": 4.41, "c": 9.5, "beta": 125.17}, "sites": [["Ca", "2a", 0, 0, 0], ["Ca", "4i", 0.3031, 0, 0.3028], ["Au", "4i", 0.1296, 0, 0.8551], ["Au", "4i", 0.3435, 0, 0.7119], ["Ga", "2c", 0, 0, 0.5], ["Ga", "4i", 0.1457, 0, 0.4251], ["Ga", "4i", 0.3281, 0, 0.9685], ["Ga", "4i", 0.4968, 0, 0.2961]], "relaxed_in": "r²SCAN", "starting_structure": "a calculated one from the Alexandria database"}, "ground_state": {"method": "r²SCAN", "program": "dft", "energy_above_hull_meV_per_atom": 23, "magnetic_order": "none"}, "notes_on_the_results": {"notes": ["The parameters are for atoms at rest. Velocities are for the γ ray of 77.3 keV. The splitting has the sign of eQVzz, for the ground level's tabulated quadrupole moment Q of +547 mb (Stone, IAEA, INDC(NDS)-0833, 2021). A site's number counts its element's sites in the structure's order.", "At Au1 the isomer shift comes out as +4.23 mm/s.", "At Au2 the isomer shift comes out as +4.47 mm/s.", "By Löwdin's projections in the DFT code, Au1's d orbitals hold 9.57 electrons, and dxy + dx²−y² − (dxz + dyz)/2 − dz² is +0.03, with z along the axis of Vzz; Au2's d orbitals hold 9.56 electrons, and dxy + dx²−y² − (dxz + dyz)/2 − dz² is −0.04, with z along the axis of Vzz. These counts move charge from anions to cations, so they compare only between sites with like neighbours, and to about 0.03 electron. A positive imbalance makes Vzz more positive, but uneven p orbitals, which aren't counted, often outweigh it.", "The isomer shift is against a source in Pt, from the density at the nucleus by a straight line that is fitted to the measured shifts of 12 sites. It misses those by nearly a fifth of their range, so the shift isn't given as a value."]}, "run_times": {"this_property": ["r²SCAN single point with electric field gradients (14 atoms, 675 k-points): 27 s on 16 vCPUs (Intel Xeon).", "r²SCAN single point with electric field gradients on a coarser k-mesh as a check (14 atoms, 360 k-points): 3.5 min on 4 vCPUs (Intel Xeon).", "r²SCAN single point (14 atoms, 360 k-points): 26 s on 16 vCPUs (AMD EPYC).", "Together these used 28 vCPU-minutes."]}}